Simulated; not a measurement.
{"formula": "NaTl2AsCl6", "space_group": "R-3", "property": "orbital make-up of the electronic states", "method": {"name": "r²SCAN+rVV10, with Löwdin's projections of the states", "program": "our DFT code", "known_error": "In our tests on 61 crystals, our DFT code and VASP agreed within 0.05 eV on a centre and 1 point on a share nine times in ten, but another choice of orbitals often changes a share by 10 to 60% of itself, and typically moves a centre by 0.1 eV, or by 0.3 for an early metal's d and 0.7 for a metal's p."}, "notes": ["Our DFT code projects the states on free atoms' orbitals, made orthogonal by Löwdin's method, and our own script averages over energy, so counts and shares are approximate.", "A shell's centre is the mean energy of the middle 80% of its filled states, over all its element's atoms, and its marks are the means around their 10% and 90% points. Its count includes its share of the bonds, so a formally empty shell has one too.", "Energies are from the valence-band top, and states are counted down to −17 eV. A shell may have gaps between its marks, so its centre is a mean and needn't be a level. Weight in a distant band can pull a mark far out, and the centre too.", "The shares of the highest filled and the lowest empty state are means over any states that are degenerate with them. Those within 0.3 eV can differ, since a flatter band nearby can outweigh that state.", "The rest of the states lies in shells that aren't named, such as most elements' outer s, or in no orbital, as between the atoms. Most metals' empty p shells aren't projected on, so their neighbours' counts and shares take in part of that weight.", "These states are calculated without spin–orbit coupling, which would split Tl 6p.", "The remaining notes are on the crystal's structure and ground state.", "Without spin–orbit coupling, the gap in r²SCAN+rVV10 of a halide of Tl or Pb is typically about 10% too narrow."], "values": {"filled_shells": {"Tl 6s": {"electrons_per_atom": 2.0, "centre_eV": -3.07, "lower_mark_eV": -4.4, "upper_mark_eV": -0.7}, "Tl 6p": {"electrons_per_atom": 0.7, "centre_eV": null, "lower_mark_eV": null, "upper_mark_eV": -1.5}, "As 4s": {"electrons_per_atom": 2.0, "centre_eV": -8.87, "lower_mark_eV": -15.2, "upper_mark_eV": -0.1}, "As 4p": {"electrons_per_atom": 2.2, "centre_eV": null, "lower_mark_eV": null, "upper_mark_eV": -3.8}, "Cl 3p": {"electrons_per_atom": 5.4, "centre_eV": -1.97, "lower_mark_eV": -4.2, "upper_mark_eV": -0.7}}, "shares_within_0.3_eV_of_the_valence_band_top_percent": {"Cl 3p": 77, "As 4s": 19, "Tl 6s": 1, "the rest": 2}, "shares_within_0.3_eV_of_the_conduction_band_bottom_percent": {"As 4p": 53, "Cl 3p": 22, "Tl 6p": 5, "the rest": 20}, "shares_of_the_highest_filled_state_percent": {"Cl 3p": 77, "As 4s": 21, "the rest": 1}, "shares_of_the_lowest_empty_state_percent": {"As 4p": 52, "Cl 3p": 18, "Tl 6p": 4, "the rest": 26}}, "structure": {"cell": {"a": 7.335, "c": 17.059}, "sites": [["Na", "3a", 0, 0, 0], ["Tl", "6c", 0, 0, 0.2542], ["As", "3b", 0, 0, 0.5], ["Cl", "18f", 0.0206, 0.4465, 0.25]], "relaxed_in": "r²SCAN+rVV10", "starting_structure": "a calculated one from the Alexandria database"}, "ground_state": {"method": "r²SCAN+rVV10", "program": "our DFT code", "energy_above_hull_meV_per_atom": 30, "magnetic_order": "none"}, "notes_on_the_results": {"notes": ["Part of Tl 6p lies far down, among the s bands, which pull its lower mark down to −14.8 eV, and can pull its centre too, which comes out at −4.69 eV, so neither is given as a value.", "Part of As 4p lies far down, among the s bands, which pull its lower mark down to −14.4 eV, and can pull its centre too, which comes out at −5.40 eV, so neither is given as a value."]}, "run_times": {"this_property": ["Our DFT code, r²SCAN+rVV10 single point with density of states (10 atoms, 5×5×5 k-mesh, 10×10×10 k-mesh for the density of states): 25 s on 16 vCPUs (Intel Xeon)."]}}